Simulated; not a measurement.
{"formula": "MnRhZn4", "space_group": "Immm", "property": "Bader charges", "method": {"name": "r²SCAN, with Bader's analysis of the density", "program": "our DFT code", "known_error": "In our tests on over 100 crystals, our DFT code's and VASP's mean charges of an element differed by 0.01 e in the median, and by about 0.3 e at most, in perchlorates, where our DFT code's match a calculation with all the electrons."}, "notes": ["A Bader charge is not an oxidation state: in a salt it's usually smaller, and in an alloy it also counts how the atoms share the space.", "Our own script averages the atoms' charges, and gives any maximum of the density on a bond between two like atoms of a non-metal or metalloid to those atoms.", "Electrons between the atoms, as in an electride, count as an atom's unless the density has a maximum there.", "The remaining notes are on the crystal's structure and ground state.", "r²SCAN can give a metal moments that are too large, or that the real one lacks, and can choose the wrong order."], "structure": {"cell": {"a": 4.223, "b": 5.35, "c": 7.297}, "sites": [["Mn", "2a", 0, 0, 0], ["Rh", "2d", 0.5, 0, 0.5], ["Zn", "8l", 0, 0.2493, 0.3346]], "relaxed_in": "r²SCAN", "starting_structure": "a calculated one from the Alexandria database"}, "values": {"mean_charges_e": {"Mn": 0.64, "Rh": -0.75, "Zn": 0.03}, "mean_basin_volumes_Å3": {"Mn": 12.1, "Rh": 18.1, "Zn": 13.1}}, "ground_state": {"method": "r²SCAN", "program": "our DFT code", "energy_above_hull_meV_per_atom": 11, "magnetic_order": "antiferromagnetic"}, "run_times": {"this_property": ["Our DFT code, r²SCAN single point with Bader charges (12 atoms, 576 k-points, spin-polarised): 28 s on 16 vCPUs (AMD EPYC)."]}}